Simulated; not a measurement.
{"formula": "LiNpO2(AsO4)", "space_group": "P-1", "property": "orbital make-up of the electronic states", "method": {"name": "r²SCAN+U (U = 1 eV on Np), with Löwdin's projections of the states", "program": "dft", "known_error": "We haven't tested it with a U on an f shell, and without a U another choice of orbitals often changes a share by 10 to 60% of itself, and typically moves a centre by 0.1 eV, or by 0.3 for an early metal's d and 0.7 for a metal's p."}, "notes": ["The DFT code projects the states on free atoms' orbitals, made orthogonal by Löwdin's method, and our own script averages over energy, so counts and shares are approximate.", "A shell's centre is the mean energy of the middle 80% of its filled states, over all its element's atoms, and its marks are the means around their 10% and 90% points. Its count includes its share of the bonds, so a formally empty shell has one too.", "What a shell has below the lowest energy that is counted, as in the 2s bands of N, O and F, is left out, so its count can be short.", "Energies are from the valence-band top, and states are counted down to −12 eV, or −17 for As 4s. A shell may have gaps between its marks, so its centre is a mean and needn't be a level. Weight in a distant band can pull a mark far out, and the centre too.", "The U lowers the filled states of the shell that it acts on and raises the empty ones, so these figures depend on its size.", "In reality the 5f states of Np are much changed by spin–orbit coupling and by correlation, which are left out, so their figures are only a rough guide.", "The shares of the highest filled and the lowest empty state are means over any states that are degenerate with them. Those within 0.3 eV can differ, since a flatter band nearby can outweigh that state.", "The rest of the states lies in shells that aren't named, such as most elements' outer s, or in no orbital, as between the atoms. Most metals' empty p shells aren't projected on, so their neighbours' counts and shares take in part of that weight.", "The d shell of Np is wide enough to take in part of the neighbours' states, so its weight in the filled states can be too high.", "The remaining notes are on the crystal's structure and ground state.", "The ground state's moments on neptunium are the spins alone, without the orbital moments that spin–orbit coupling brings. The real moments on neptunium, and their order, may be quite different, or they may vanish.", "With spin–orbit coupling a gap in r²SCAN+U is usually too narrow, so it needn't be nearer the real one than the gap without.", "r²SCAN+U can choose the wrong magnetic order, or give one to a crystal that really has none."], "caution": "The crystal's structure or ground state is in some doubt; see the notes after the results.", "structure": {"cell": {"a": 5.018, "b": 5.314, "c": 10.059, "alpha": 89.79, "beta": 82.8, "gamma": 74.94}, "sites": [["Li", "2i", 0.0473, 0.5575, 0.2301], ["Np", "1a", 0, 0, 0], ["Np", "1h", 0.5, 0.5, 0.5], ["As", "2i", 0.4193, 0.9795, 0.2575], ["O", "2i", 0.1802, 0.5072, 0.5995], ["O", "2i", 0.1925, 0.1697, 0.1633], ["O", "2i", 0.2371, 0.6955, 0.0164], ["O", "2i", 0.268, 0.1501, 0.8348], ["O", "2i", 0.2886, 0.7388, 0.3257], ["O", "2i", 0.4648, 0.1675, 0.3808]], "relaxed_in": "r²SCAN+U (U = 1 eV on Np)", "starting_structure": "a guess, made by putting other elements into another crystal's structure, and relaxing or resizing it with learned potentials"}, "values": {"filled_shells": {"Np 6d": {"electrons_per_atom": 1.6, "centre_eV": -3.37, "lower_mark_eV": -5.6, "upper_mark_eV": -2.0}, "Np 5f": {"electrons_per_atom": 3.7, "centre_eV": -1.4, "lower_mark_eV": -3.3, "upper_mark_eV": 0.0}, "As 4s": {"electrons_per_atom": 0.5, "centre_eV": -8.25, "lower_mark_eV": -9.2, "upper_mark_eV": -7.6}, "As 4p": {"electrons_per_atom": 1.1, "centre_eV": -4.75, "lower_mark_eV": -5.4, "upper_mark_eV": -2.8}, "O 2p": {"electrons_per_atom": 4.7, "centre_eV": -2.43, "lower_mark_eV": -5.3, "upper_mark_eV": -0.8}}, "shares_within_0.3_eV_of_the_valence_band_top_percent": {"Np 5f": 86, "O 2p": 12, "the rest": 1}, "shares_within_0.3_eV_of_the_conduction_band_bottom_percent": {"Np 5f": 87, "O 2p": 9, "As 4p": 1, "the rest": 3}, "shares_of_the_highest_filled_state_percent": {"Np 5f": 94, "O 2p": 5, "the rest": 1}, "shares_of_the_lowest_empty_state_percent": {"Np 5f": 92, "O 2p": 2, "As 4s": 2, "As 4p": 1, "the rest": 3}, "other_spins_edge_below_the_valence_band_top_eV": 0.23, "other_spins_edge_above_the_conduction_band_bottom_eV": 0.4, "top_and_bottom_have_opposite_spins": false}, "ground_state": {"method": "r²SCAN+U", "program": "dft", "energy_above_hull_meV_per_atom": 0, "magnetic_order": "ferromagnetic", "kind_of_order_is_decided_in_this_method": false}, "notes_on_the_results": {"notes": ["The remaining notes are on the crystal's structure and ground state.", "The magnetic order is undecided, since the lowest states are too close to rank with confidence.", "The gap depends on the order: in r²SCAN+U and on the same k-points, another state, with opposed spins and no net moment, has a gap that is 0.14 eV wider.", "The electrons with a U may settle in several states, and this is the lowest that a search found in this cell."]}, "run_times": {"this_property": ["r²SCAN+U single point with density of states (18 atoms, 75 k-points, 792-point k-mesh for the density of states, spin-polarised): 3.4 min on 16 vCPUs (Intel Xeon)."]}}